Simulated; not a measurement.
{"formula": "Cs2MnCl2F2", "space_group": "I4/mmm", "property": "magnetic ground state among collinear orders", "method": {"name": "r²SCAN+U+rVV10 (U = 1.7 eV on Mn)", "program": "dft", "known_error": "On oxides and halides with a U in our tests, it told rightly whether a magnet has a net moment or is an antiferromagnet in 158 of 184, missed measured ordered moments by 0.3 μB on average, and gave an order to 10 of 11 that really have none. Its competing phases and elements may have used any of our builds. Put on one zero, their energies agreed within 0.13 meV per atom in nine of ten, but about one magnetic run in fifty ended in another state."}, "notes": ["The moments are spins alone, and a site's is that within a sphere whose radius is about 0.4 of its atom's shortest bond.", "In our tests on five chlorides and bromides, the gap in r²SCAN with a U was up to 1.5 eV too narrow. We have tested no fluoride, whose gap may be several eV too narrow."], "caution": "Some of these results are doubtful; see the notes after them.", "structure": {"cell": {"a": 4.641, "c": 16.025}, "sites": [["Cs", "4e", 0, 0, 0.3728], ["Mn", "2a", 0, 0, 0], ["Cl", "4e", 0, 0, 0.1539], ["F", "4c", 0, 0.5, 0]], "relaxed_in": "r²SCAN+U+rVV10 (U = 1.7 eV on Mn)", "starting_structure": "a calculated one from the Alexandria database"}, "values": {"magnetic_order": "antiferromagnetic", "kind_of_order_is_decided_in_this_method": true, "net_moment_μB_per_formula_unit": 0.0, "site_moments_μB": {"Mn": [4.41, -4.41]}, "list_of_orders": [{"order": "the ground state's order (spins opposed in all of the Mn–Mn pairs at 4.64 Å and half at 8.66 Å)", "energy_meV_per_magnetic_atom": -9.1}, {"order": "spins opposed in half of the Mn–Mn pairs at 4.64 Å and half at 8.66 Å", "energy_meV_per_magnetic_atom": -4.6}, {"order": "spins opposed in none of the Mn–Mn pairs at 4.64 Å and all at 8.66 Å", "energy_meV_per_magnetic_atom": 0.0}, {"order": "parallel spins", "energy_meV_per_magnetic_atom": 0}]}, "ground_state": {"method": "r²SCAN+U+rVV10", "program": "dft", "energy_above_hull_meV_per_atom": 65}, "notes_on_the_results": {"notes": ["By their coarse meshes of k-points, the list's energies can be several meV off.", "Spins are opposed in all of the Mn–Mn pairs at 4.64 Å and in none at 6.56 Å. The spins form alternating (110) layers, 3.3 Å apart. The pairs that F bridges at over 140° are Mn–F–Mn at 4.64 Å (180°), all opposed.", "This is the lowest state found from four collinear starts. The list's distances and energies, per Mn, are from rougher runs with fewer k-points, on the structure relaxed from parallel spins. With the full k-points, and relaxed only where that promised a gain, this state lies 9.1 meV per Mn below parallel spins. Relaxing this order promised next to no gain, so its structure is the one to which the parallel start relaxed."]}}